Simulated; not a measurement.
{"formula": "K2AuCl4", "space_group": "P4/mmm", "property": "effective masses", "method": {"name": "r²SCAN+rVV10 without spin–orbit coupling or phonons, as the bare bands' conductivity masses, averaged over each edge's carriers at 300 K", "program": "The DFT code and BoltzTraP2 26.3.1"}, "notes": ["A carrier's mass is the harmonic mean over directions.", "The distance to the next band is the least at one k-point, among the states within 0.1 eV of the edge.", "Spin–orbit coupling on its heavy atoms can change the masses markedly.", "The moments are held in their order, which a real crystal may have lost at 300 K. Another order, even of nearly the same energy, can halve or double a heavy mass.", "Values are capped at 50 mₑ. A heavier mass is only rough, and the interpolation's noise can make it far too light.", "The remaining notes are on the crystal's structure and ground state.", "Without a U, the gap in r²SCAN+rVV10 of a compound with moments on an open d shell can be several times too narrow.", "r²SCAN+rVV10 can choose the wrong magnetic order, or give one to a crystal that really has none."], "caution": "Some of these results are doubtful; see the notes after them.", "values": {"electron_mass_mₑ": 7.3, "electron_masses_by_direction_mₑ": {"in the ab plane": 4.9, "along c": "over 50"}, "electron_density_of_states_mass_mₑ": 14, "effective_density_of_conduction_states_at_300_K_per_cm3": 1.4e+21, "distance_to_the_next_conduction_band_of_its_spin_eV": 1.78, "hole_mass_mₑ": 4.6, "hole_masses_by_direction_mₑ": {"in the ab plane": 3.1, "along c": "over 50"}, "hole_density_of_states_mass_mₑ": 11, "effective_density_of_valence_states_at_300_K_per_cm3": 9.1e+20, "distance_to_the_next_valence_band_of_its_spin_eV": 1.54}, "structure": {"cell": {"a": 7.154, "c": 3.945}, "sites": [["K", "2e", 0, 0.5, 0.5], ["Au", "1a", 0, 0, 0], ["Cl", "4j", 0.2405, 0.2405, 0]], "relaxed_in": "r²SCAN+rVV10", "starting_structure": "a calculated one from the Alexandria database"}, "ground_state": {"method": "r²SCAN+rVV10", "program": "dft", "energy_above_hull_meV_per_atom": 29, "magnetic_order": "antiferromagnetic"}, "notes_on_the_results": {"notes": ["Electrons: 4.86 mₑ in the ab plane and 1700 along c, with a harmonic mean of 7.28. Their density-of-states mass, with all bands and valleys, is 14.4 mₑ. At the edge's own wavevector, the next band of its spin lies 2.66 eV higher. Among the states within 0.1 eV of the edge, that vertical distance falls to about 1.78 eV.", "Holes: 3.09 mₑ in the ab plane and 210 along c, with a harmonic mean of 4.60. Their density-of-states mass, with all bands and valleys, is 10.9 mₑ. At the edge's own wavevector, the next band of its spin lies 1.92 eV lower. Among the states within 0.1 eV of the edge, that vertical distance falls to about 1.54 eV.", "The gap of these bands, 0.78 eV, is well under HSE06's, 1.74, so their edges may be other states than the real ones, or have other shapes.", "The magnetic cell is twice as large as the crystal's primitive cell. That folds the bands, so the next band can be the same one, brought from another wavevector."], "on_the_method": {"known_error": "We have no test on magnets or on bands as narrow as its electrons' and holes', whose masses depend strongly on the functional, and whose real carriers often hop as small polarons."}}, "run_times": {"this_property": ["r²SCAN+rVV10 single point with band energies, 5 runs (14 atoms, 96 k-points, spin-polarised): from 6 s (bands at 26 k-points) to 68 s (bands at 320 k-points) on 16 vCPUs, summing to 2.6 min.", "BoltzTraP2, band interpolation and Boltzmann transport (14 atoms, 4 bands, 236 irreducible k-points): 3 s on 4 vCPUs (AMD EPYC).", "Together these used 42 vCPU-minutes."]}}